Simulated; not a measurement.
{"formula": "ZrCu3Si2", "space_group": "C2/m", "property": "optical response and colour of a metal", "method": {"name": "r²SCAN", "program": "dft", "known_error": "In our tests on 21 metals, its reflectance near 633 nm missed the measured one by 4 percentage points in the median, but by 19 to 28 in copper, TiN and AuAl₂, and in an earlier test by 38 in VN."}, "notes": ["The spectrum is that of independent particles, without local fields or spin–orbit coupling. The free electrons' damping isn't calculated, but taken as 0.1 eV. The transitions between bands are smeared by 0.1 eV, and their lifetimes, which would smooth peaks and dips, are left out.", "A reflectance is a flat surface's at normal incidence, and the colour is that of its mirror reflection in daylight. They and ε are means over polarisations. The film is free-standing and has that mean ε, and the sunlight is AM1.5G. The sphere is far smaller than the wavelength, and a value for a range is a mean over photon energy.", "r²SCAN puts the filled d bands of Cu too high, so any transitions from them begin too low, in a true metal by some tenths of an eV.", "The lowest plasmon is taken as the first energy at which ε₁ rises through zero with an ε₂ under 2, or under 5 if that zero is sharp. The strongest peak of energy loss can lie far higher. Over 8 eV ε₁ often grazes zero, so the plasmon can be many eV wide, and another zero could have counted. Its energy hasn't been tested against measurement."], "values": {"unscreened_plasma_energy_of_free_electrons_eV": 3.98, "least_unscreened_plasma_energy_over_polarisations_eV": 3.73, "polarisation_of_plasmon_and_onset": "in the direction in which the crystal conducts best", "lowest_plasmon_eV": 17.63, "interband_onset_eV": null, "reflectance_percent": {"450 nm": 49, "550 nm": 50, "633 nm": 49, "650 nm": 49}, "permittivity_at_633_nm": {"ε1": 5.2, "ε2": 19}, "interband_ε2": {"0.5 eV": 58, "0.75 eV": 38, "1 eV": 27, "1.25 eV": 22, "1.5 eV": 21, "2 eV": 19, "3 eV": 16, "5 eV": 9.8}, "colour_CIELAB": {"L*": 76, "a*": -2, "b*": 1, "C*": 2}, "sunlight_absorbed_by_an_opaque_piece_percent": 45, "daylight_through_a_10_nm_film_percent": 23, "width_of_hyperbolic_range_eV": 0.0, "absorption_of_a_small_sphere_in_water_um2_per_um3": {"400 to 700 nm": 13, "700 to 1350 nm": 6.1}, "mean_interband_ε2_from_800_to_2500_nm": 31}, "structure": {"cell": {"a": 14.079, "b": 3.775, "c": 7.059, "beta": 116.52}, "sites": [["Zr", "4i", 0.1455, 0, 0.0634], ["Cu", "4i", 0.0422, 0, 0.3781], ["Cu", "4i", 0.3131, 0, 0.5415], ["Cu", "4i", 0.3985, 0, 0.3032], ["Si", "4i", 0.1997, 0, 0.7088], ["Si", "4i", 0.4803, 0, 0.8271]], "relaxed_in": "r²SCAN", "starting_structure": "a calculated one from the Alexandria database"}, "ground_state": {"method": "r²SCAN", "program": "dft", "energy_above_hull_meV_per_atom": 34, "magnetic_order": "none"}, "notes_on_the_results": {"notes": ["The free electrons' plasma energy is 3.98 eV (4.2 at 13° from c, 4.0 along b and 3.7 at 39° from a). The plasmon is given for light polarised in the direction in which the crystal conducts best. That polarisation's ε₁ first rises through zero at 1.25 eV, but with an ε₂ of 22 that is too damped to count as a plasmon. The lowest zero that is sharp, or has little loss, is the plasmon at 17.63 eV.", "For light polarised in the direction in which the crystal conducts best, the ε₂ of the transitions between bands is already over 1 at 0.3 eV, the lowest energy that is looked at, so no onset is given. A clear window, in which it stays under 1 just above the plasmon, is looked for only where the plasmon lies under 5 eV.", "At 633 nm, depending on the polarisation, the reflectance runs from 47 to 51%, a contrast of 3 points by the unrounded values.", "The absorption of a small sphere of it in water has no strong, clear peak between 0.5 and 5 eV, but rises to 51 μm² per μm³ by 5 eV. The sphere's plasmon needs ε₁ near −3.5 and a small ε₂.", "From 4.25 eV to 5.25 eV, ε₁ is negative for one polarisation and positive for another, and that is the widest of several such stretches. But to count as hyperbolic it has to be larger in size than ε₂ in both, and no such range is 0.05 eV wide. Within that stretch it comes nearest at 4.64 eV, where ε is −2.7 + 10i nearly perpendicular to the bc plane and 0.70 + 10i at 3° from c."]}, "run_times": {"this_property": ["r²SCAN single point with independent-particle optics (12 atoms, 384 k-points, 141 bands, k·p interpolation between the k-points): 35 s on 16 vCPUs (AMD EPYC)."]}}